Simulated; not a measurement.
{"step": "C2* → 2 C*", "face": "Mo₅Si₃(110)", "about": "Part of a network of reactions for the thermal atomic layer deposition of Mo5Si3 on itself. The slab was cut from the crystal at rev-vdW-DF2's lattice (a = 9.661, c = 4.905 Å), and is 6.8 Å thick, with its lowest 39% of atoms held and Si outermost. In rev-vdW-DF2 it had the lowest surface energy of 18 endings of 3 low-index faces that aren't polar, each in its smallest cell, at chemical potentials midway between those of the film's equilibria with its two neighbouring solids. In rev-vdW-DF2's tests of this slab with Cl, CO and an adatom, a finer k-mesh than the energies' moved an energy of adsorption by up to 0.01 eV (0.7%), a wider cell (where the site was the same) by 0.010 eV (0.5%), and more held layers by 0.11 eV (5.8%), where the percentages are of those energies' mean size.", "method": "Plane-wave PAW DFT in our DFT code. rev-vdW-DF2 made the structures and vibrations, from starts that learned potentials proposed, and r²SCAN+rVV10, optB88-vdW and RPBE are single points on those structures. optB88-vdW is close kin to rev-vdW-DF2, so their agreement shows little, and RPBE has no dispersion, so it binds large fragments too weakly. A star marks what is adsorbed. Each fragment is alone in its cell on a clean face, where a film that grows is crowded and rough. Energies are electronic, with no zero-point energy unless they say so. The slab is Mo30Si24, with its lowest 21 atoms held, in a cell of 1.01 nm² by 20 Å, with a dipole correction. Its k-mesh is 2×2 shifted for structures and 3×3 for energies, which are extrapolated from a Gaussian smearing of 0.2 eV. Each energy had a search for lower electronic states. rev-vdW-DF2's also tested for a magnet, and the other methods have spin only where it found one. Wavenumbers are with the slab held still, so by the reduced mass the stretch of a bond to one of its atoms is too low, by up to about half where that atom is much the lighter. Reactants and products are each at their lowest found, and apart, from runs that aren't among those timed here. Atoms count as bonded within 1.22 times the sum of their covalent radii plus 0.1 Å, and hollows of different stacking aren't told apart.", "search": "The learned potential PET-MAD began 18 scans and 40 guesses with the bonds half made, and refined the lowest, which it also tried at 24 other places. Another learned potential climbed from 32 copies of the lowest tops. DFT tried 2 of the lowest paths, and a lower one may exist. Moves between sites and conformers are taken to be faster than the step. One calculator jumped between all these structures, which is the likely cause of any warning on its trajectory's energy.", "known_errors": ["Against 15 barriers of small molecules on Ru, Rh, Ir and NiAl, derived from measurements (three are those of functionals that match molecular beams, one of them RPBE), the mean absolute error was 0.41 eV (46% of the mean size) in rev-vdW-DF2, 0.50 (55%) in r²SCAN+rVV10, 0.35 (39%) in optB88-vdW and 0.16 (18%) in RPBE. On average rev-vdW-DF2 put the 7 from the gas 0.56 eV (77%) too low, the 5 splittings on the surface 0.29 eV (31%) too low and the 3 recombinations 0.28 eV (22%) too high. In rev-vdW-DF2, 29 differences between them of over 0.2 eV (0.87 on average) were 58% off, and 86% had the right sign. So rev-vdW-DF2 missed our pass mark (0.2 eV and 25%, with differences under 50% off and 85% right in sign). RPBE met it. Trends between faces are barely tested. No measured case had a halogen, a precursor or a large ligand, or was on Mo or a silicide.", "No measured case had B, Si, P, a bare cluster or a C–C scission, and the error in an energy of formation grows with each atom.", "A random 162 steps were searched again on PET-MAD alone, about three times as hard and from another seed. In rev-vdW-DF2 its top was over 0.1 eV lower (about 14% of a typical barrier) in 24, and that much higher in 11. Only 10 of the lower ones were converged saddles that lead to the products, and those were at most 0.5 eV lower.", "As a test of the program alone, VASP made r²SCAN+rVV10 single points on the same structures for 1099 steps of smaller fragments without spin. Its barriers differed from our DFT code's by a mean 0.004 eV (0.6% of their mean size), and by at most 0.03."], "outcome": "The top is a saddle that was converged on DFT's forces, with a negative curvature along its mode. DFT relaxations from its two sides gave the structures before and after it. Those could stop at 0.05 eV/Å, so either may be a shelf and no true minimum.", "top_above_the_reactants_eV": {"rev-vdW-DF2": 1.73, "r²SCAN+rVV10": 1.85, "optB88-vdW": 1.71, "RPBE": 1.79, "range": "0.14 eV, 8% of their mean size (0.14 eV without RPBE)"}, "reaction_energy_eV": {"rev-vdW-DF2": 0.05, "r²SCAN+rVV10": -0.03, "optB88-vdW": 0.0, "RPBE": 0.08, "range": "0.11 eV, of values near zero (0.08 eV without RPBE)", "signs": "too near zero to tell"}, "rates": {"about": "By transition-state theory, at kT/h over the highest in free energy of the top and the two sides, with no tunnelling, diffusion or count of equivalent paths. Where two fragments meet, a constant is per site, and is to be multiplied by both coverages. The adsorbate's atoms vibrate harmonically on a rigid slab, with imaginary modes and those under 50 cm⁻¹ raised to that, which understates the entropy of what is loosely bound.", "°C": [200, 300, 400], "forward": {"rev-vdW-DF2_zero_point_change_to_the_top_eV": -0.04, "rev-vdW-DF2_prefactor_over_the_top_at_300_°C_per_s": "3.8e+12", "log10_rate_constant_per_s": {"rev-vdW-DF2": [-5.4, -2.3, 0.0], "r²SCAN+rVV10": [-6.8, -3.4, -1.0], "optB88-vdW": [-5.2, -2.1, 0.1], "RPBE": [-6.1, -2.8, -0.5], "range": [1.6, 1.3, 1.1], "range_without_RPBE": [1.6, 1.3, 1.1]}}, "backward": {"rev-vdW-DF2_zero_point_change_to_the_top_eV": -0.04, "rev-vdW-DF2_prefactor_over_the_top_at_300_°C_per_s": "1.1e+13", "log10_rate_constant_per_s": {"rev-vdW-DF2": [-4.5, -1.4, 0.8], "r²SCAN+rVV10": [-6.7, -3.2, -0.7], "optB88-vdW": [-4.8, -1.6, 0.6], "RPBE": [-4.9, -1.7, 0.5], "range": [2.2, 1.8, 1.5], "range_without_RPBE": [2.2, 1.8, 1.5]}}}, "in_rev-vdW-DF2": {"apart": {"C2*": "C to 1 Mo and 1 Si; C to 2 Mo and 1 Si", "C*": "C to 2 Mo and 1 Si"}, "along_the_path": {"before": {"eV_against_the_top_on_the_structures_mesh": -1.68, "parting_C1–C2_Å": 1.38, "bonded": "C to 2 Mo and 1 Si; C to 2 Mo and 2 Si"}, "top": {"eV_against_the_top_on_the_structures_mesh": 0.0, "parting_C1–C2_Å": 2.25, "bonded": "C to 2 Mo; C to 2 Mo and 2 Si"}, "after": {"eV_against_the_top_on_the_structures_mesh": -0.74, "parting_C1–C2_Å": 3.17, "bonded": "C to 2 Mo and 1 Si; C to 2 Mo and 2 Si"}}, "at_the_top": {"bonds_to_the_slab_Å": {"C1–Mo(s)": [1.91, 1.94], "C2–Si(s)": [1.87, 1.88], "C2–Mo(s)": [2.18, 2.24]}, "bader_charge_e": -2.56, "bader_charges_e": {"C1": -0.77, "C2": -1.79}, "work_function_eV": {"clean": 4.92, "with_it": 5.05}, "d_band_centre_of_the_bonded_atoms_when_clean_eV": -0.35, "largest_move_of_a_slab_atom_Å": 0.37, "wavenumbers_cm-1": "291i 320 388 561 642 732", "structure_Å": "C1 0.00 0.00 0.34; C2 2.23 0.00 -0.01; Mo(s) 0.68 1.20 -0.98; Mo(s) -1.07 -1.02 -0.91; Mo(s) 3.23 0.13 -2.01; Si(s) 1.96 -1.74 -0.68; Si(s) 3.12 1.64 0.21"}}, "run_times": ["a search for a fragment's poses with the learned potential PET-MAD (56 atoms): 154 s on 16 vCPUs (Intel Xeon).", "a search for a step's saddles with the learned potential PET-MAD (56 atoms): 407 s on 16 vCPUs (AMD EPYC).", "rev-vdW-DF2 search for a saddle and its ends in our DFT code, with the learned potential PET-MAD choosing the steps (56 atoms): 487 s on 16 vCPUs (AMD EPYC).", "rev-vdW-DF2 relaxation of a slab in our DFT code (54 atoms): 20 s on 16 vCPUs (AMD EPYC).", "rev-vdW-DF2 single point on a slab in our DFT code, with a search for lower electronic states, 3 runs (54 to 56 atoms): 11 to 128 s each on 16 vCPUs (AMD EPYC).", "r²SCAN+rVV10 single point on a slab in our DFT code, with a search for lower electronic states, 2 runs (54 to 56 atoms): 101 to 190 s each on 16 vCPUs (Intel Xeon).", "optB88-vdW single point on a slab in our DFT code, with a search for lower electronic states, 2 runs (54 to 56 atoms): 24 to 45 s each on 16 vCPUs (AMD EPYC, Intel Xeon).", "RPBE single point on a slab in our DFT code, with a search for lower electronic states, 2 runs (54 to 56 atoms): 32 to 55 s each on 16 vCPUs (Intel Xeon).", "searches for saddles and their ends with a learned potential, and not DFT (56 atoms): 18 s on one shared H100.", "rev-vdW-DF2 force constants of an adsorbate by finite differences in our DFT code (56 atoms): 118 s on 16 vCPUs (Intel Xeon)."]}